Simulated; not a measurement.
{"formula": "YMo16O44", "space_group": "P1", "property": "relaxed structure and formation energy", "method": {"name": "r²SCAN+U (U = 2.7 eV on Mo)", "program": "dft", "known_error": "On oxides and halides with a U in our tests, it missed measured formation enthalpies by 0.03 eV per atom and volumes by 1% on average. Its competing phases and elements may have used any of our builds. Put on one zero, their energies agreed within 0.13 meV per atom in nine of ten, but about one magnetic run in fifty ended in another state."}, "notes": ["A learned potential took the relaxation's first steps, and DFT finished it. No distortion of lower symmetry was looked for, except any that an order of spins or orbitals brings, so the crystal may be unstable against one.", "The hull is built from a list of measured and predicted phases of these elements, in the same method. Most of those were relaxed by a learned potential and then loosely by DFT, which in a few left the potential's cell as it was.", "The energies of the metals with a U, and of O₂, F₂ and Cl₂, each have a shift that is fitted to measured formation enthalpies.", "A label such as Mo1 counts that element's sites, in the structure's order.", "The formation energy is relative to hcp Y (ferromagnetic in r²SCAN, unlike the real metal; the moments lower that metal by about 40 meV per Y atom), Mo's fitted energy and O₂'s fitted energy.", "The gap in r²SCAN+U may be too narrow, but a U on Mo or W can also open a gap in a crystal that is really a metal.", "r²SCAN+U can choose the wrong magnetic order, or give one to a crystal that really has none.", "With a U, an order of the d orbitals can distort a crystal far more than it really does."], "caution": "Some of these results are doubtful; see the notes after them.", "structure": {"cell": {"a": 10.884, "b": 10.9, "c": 11.18, "alpha": 90.25, "beta": 118.83, "gamma": 119.95}, "sites": [["Y", "1a", 0, 0, 0], ["Mo", "1a", 0.1989, 0.3421, 0.625], ["Mo", "1a", 0.2303, 0.5761, 0.3822], ["Mo", "1a", 0.2544, 0.6285, 0.8704], ["Mo", "1a", 0.2725, 0.8376, 0.1505], ["Mo", "1a", 0.2786, 0.8586, 0.624], ["Mo", "1a", 0.2844, 0.1231, 0.8527], ["Mo", "1a", 0.2998, 0.1494, 0.4424], ["Mo", "1a", 0.313, 0.4349, 0.147], ["Mo", "1a", 0.6917, 0.57, 0.8525], ["Mo", "1a", 0.7057, 0.8534, 0.5582], ["Mo", "1a", 0.7222, 0.881, 0.1492], ["Mo", "1a", 0.7257, 0.1485, 0.3772], ["Mo", "1a", 0.7337, 0.163, 0.8497], ["Mo", "1a", 0.7545, 0.3763, 0.1284], ["Mo", "1a", 0.778, 0.4286, 0.6245], ["Mo", "1a", 0.8041, 0.655, 0.3771], ["O", "1a", 0.0009, 0.5258, 0.7486], ["O", "1a", 0.0077, 0.4795, 0.2538], ["O", "1a", 0.0436, 0.7697, 0.5039], ["O", "1a", 0.0922, 0.8396, 0.084], ["O", "1a", 0.1709, 0.0074, 0.9196], ["O", "1a", 0.1756, 0.0885, 0.255], ["O", "1a", 0.1755, 0.1994, 0.7428], ["O", "1a", 0.2048, 0.1983, 0.5082], ["O", "1a", 0.2265, 0.4622, 0.4958], ["O", "1a", 0.2312, 0.4787, 0.7439], ["O", "1a", 0.2325, 0.4971, 0.0002], ["O", "1a", 0.2407, 0.4457, 0.2579], ["O", "1a", 0.2457, 0.2525, 0.0832], ["O", "1a", 0.2607, 0.7227, 0.4917], ["O", "1a", 0.2709, 0.7125, 0.2519], ["O", "1a", 0.2778, 0.7786, 0.006], ["O", "1a", 0.279, 0.7568, 0.7466], ["O", "1a", 0.3058, 0.022, 0.7478], ["O", "1a", 0.3152, 0.0048, 0.5051], ["O", "1a", 0.4584, 0.0208, 0.2623], ["O", "1a", 0.4657, 0.4451, 0.7507], ["O", "1a", 0.4921, 0.269, 0.9966], ["O", "1a", 0.4982, 0.6936, 0.4954], ["O", "1a", 0.5058, 0.3086, 0.507], ["O", "1a", 0.5149, 0.7348, 0.0021], ["O", "1a", 0.5381, 0.5559, 0.2498], ["O", "1a", 0.545, 0.9804, 0.7377], ["O", "1a", 0.6896, 0.997, 0.4959], ["O", "1a", 0.6973, 0.9791, 0.2523], ["O", "1a", 0.728, 0.2453, 0.2514], ["O", "1a", 0.7294, 0.2231, 0.9942], ["O", "1a", 0.7353, 0.2877, 0.7489], ["O", "1a", 0.7427, 0.2788, 0.5026], ["O", "1a", 0.7595, 0.7526, 0.9203], ["O", "1a", 0.764, 0.5667, 0.741], ["O", "1a", 0.7757, 0.5062, 0.9963], ["O", "1a", 0.7769, 0.5273, 0.2535], ["O", "1a", 0.7766, 0.541, 0.4988], ["O", "1a", 0.7989, 0.8062, 0.49], ["O", "1a", 0.8285, 0.8041, 0.2585], ["O", "1a", 0.8337, 0.9152, 0.7461], ["O", "1a", 0.8404, 0, 0.086], ["O", "1a", 0.9147, 0.1617, 0.9162], ["O", "1a", 0.9625, 0.2334, 0.4985]], "relaxed_in": "r²SCAN+U (U = 2.7 eV on Mo)", "before_relaxation": {"source": "a calculated one from the Materials Cloud three-dimensional crystals database, as copied in the data set Massive Atomic Diversity", "space_group": "R-3", "cell": {"a": 10.93, "c": 27.44}, "sites": [["Y", "3a", 0, 0, 0], ["Mo", "6c", 0, 0, 0.1464], ["Mo", "6c", 0, 0, 0.3824], ["Mo", "18f", 0.0183, 0.4738, 0.1274], ["Mo", "18f", 0.0528, 0.5465, 0.3814], ["O", "6c", 0, 0, 0.0829], ["O", "18f", 0.0321, 0.4011, 0.4174], ["O", "18f", 0.0322, 0.865, 0.1676], ["O", "18f", 0.0348, 0.2355, 0.2488], ["O", "18f", 0.0362, 0.7754, 0.5004], ["O", "18f", 0.0393, 0.2226, 0.9729], ["O", "18f", 0.0641, 0.162, 0.4196], ["O", "18f", 0.0719, 0.1664, 0.6648]]}}, "values": {"formation_energy_eV_per_atom": -2.043, "energy_above_hull_meV_per_atom": 3, "band_gap_eV": 0.9, "gap_is_direct": false, "least_direct_gap_eV": 0.96, "density_g_per_cm3": 4.06, "volume_Å3_per_atom": 15.62, "magnetic_order": "ferrimagnetic", "kind_of_order_is_decided_in_this_method": true, "net_moment_μB_per_formula_unit": 1.0, "dimensions_of_bonding": 3, "is_polar": true, "nearest_neighbours_Å": {"Mo–O": 1.74, "Y–O": 2.35}, "neighbours": {"Y": "8 O at 2.35 to 2.41 Å [YO₈ cube]", "Mo1, Mo5, Mo12, Mo15 and Mo16": "6 O at 1.76 to 2.14 Å [MoO₆ octahedron, uneven bonds, angles 81 to 99°]", "Mo2": "6 O (3 at 1.77 to 1.80 and 3 at 2.06 to 2.12 Å) [MoO₆ octahedron, uneven bonds, angles 81 to 99°]", "Mo3 and Mo14": "6 O at 1.99 to 2.07 Å [MoO₆ octahedron]", "Mo4, Mo6, Mo7, Mo8, Mo9, Mo10, Mo11 and Mo13": "4 O at 1.74 to 1.79 Å [MoO₄ tetrahedron]", "O1, O2, O8, O10, O11, O15, O16, O17, O18, O21, O22, O23, O24, O25, O26, O29, O30, O31, O32, O36, O37 and O39": "2 Mo (1 at 1.76 to 1.78 and 1 at 1.99 to 2.14 Å) (153 to 177° apart)", "O3, O9, O14, O33, O38 and O44": "2 Mo at 1.78 to 1.98 Å (171 to 173° apart)", "O4, O5, O6, O13, O34, O41, O42 and O43": "1 Mo at 1.74 to 1.75 Å and 1 Y at 2.35 to 2.41 Å", "O7, O12, O19, O20, O27, O28, O35 and O40": "2 Mo (1 at 1.77 to 1.79 and 1 at 2.04 to 2.13 Å) (141 to 152° apart)"}, "shortest_distances_of_other_pairs_Å": {"Mo–Mo": 3.61, "Y–Mo": 3.82}, "lowest_mixture_of_other_formulas": [{"formula": "Mo9O26", "space_group": "P2/c", "share_of_atoms": 0.61, "formation_energy_eV_per_atom": -1.916, "structure_is_from": "the Materials Project"}, {"formula": "MoO2", "space_group": "P4_2/mnm", "share_of_atoms": 0.218, "formation_energy_eV_per_atom": -2.052, "structure_is_from": "the Materials Project"}, {"formula": "Y2Mo4O15", "space_group": "P2_1/c", "share_of_atoms": 0.172, "formation_energy_eV_per_atom": -2.495, "structure_is_from": "the Materials Project"}], "energy_above_that_mixture_meV_per_atom": 3}, "notes_on_the_results": {"notes": ["The crystal's relaxation began in space group R-3 with 61 atoms in the primitive cell, and didn't keep that symmetry.", "Through its 8 O, Y shares corners with 8 Mo. Through its 4 to 6 O, each Mo shares corners with 0 to 1 Y and 3 to 6 Mo (Mo–O–Mo 141 to 177°).", "No other structure of this formula was found to lie lower.", "Occupations of the d shells' natural orbitals, out of 1 for each spin, with U = 2.7 eV on Mo: Mo10, 0.41 × 2, 0.39, 0.38 × 2 in both spins; Mo7, 0.41, 0.40, 0.39, 0.38 × 2 in both spins; Mo3, majority 0.88 × 2, 0.79, 0.31 × 2 and minority 0.28 × 2, 0.14 × 2, 0.12; Mo14, majority 0.87 × 2, 0.86, 0.31, 0.30 and minority 0.27 × 2, 0.13 × 3. Other sites are left out.", "The electrons with a U may settle in several states, and this is the lowest that a search found in this cell. The orbitals with a U have less symmetry than the starting structure, and the atoms were free to follow.", "The band gap is indirect, from the zone-boundary point k = (−0.5, 0.5, 0.5) to the zone-boundary point k = (0, 0, 0.5). Both edges of the gap belong to the majority spin. The least direct gap within one spin lies at a point near k = (−0.17, 0.24, 0.48). Here k is in the reciprocal axes of the conventional cell."]}, "run_times": {"relaxation_and_ground_state": ["The learned potential PET-MAD, first guess at the structure, which DFT may not use (61 atoms): 22 s on 4 vCPUs (AMD EPYC).", "r²SCAN+U single point, 12 runs (61 atoms): from 53 s to 15 min (both of those: 16 k-points, spin-polarised) on 4 vCPUs, summing to 41 min.", "r²SCAN+U single point, 15 runs (spin-polarised): from 7 s to 8 s (both of those: 122 atoms, 12 k-points, light settings) on one H100 GPU, summing to 1.9 min.", "r²SCAN+U single point, 73 runs (spin-polarised): from 33 s (61 atoms, 8 k-points, light settings) to 7.8 min (122 atoms, 12 k-points, light settings) on 16 vCPUs, summing to 3.6 h.", "r²SCAN+U search for the lowest filling of the orbitals, 2 runs (61 atoms, 4 k-points, spin-polarised, light settings): 86 s to 2.5 min each on one H100 GPU.", "r²SCAN+U search for the lowest filling of the orbitals (61 atoms, 4 k-points, spin-polarised, light settings): 2.4 min on 4 vCPUs (Intel Xeon 6975P-C).", "r²SCAN+U single point, with its SCF unconverged (61 atoms, 16 k-points, spin-polarised): 12 min on 4 vCPUs (AMD EPYC 9R45).", "r²SCAN+U single point (61 atoms, 16 k-points, spin-polarised): 7.5 min on 16 vCPUs (Intel Xeon).", "r²SCAN+U single point, 2 runs (61 atoms, 16 k-points, spin-polarised): 6.8 to 11 min each on 4 vCPUs (Intel Xeon).", "r²SCAN+U relaxation, 3 runs (61 atoms): from 74 s (48 k-points, 5 steps) to 8.9 min (3×3×3 k-mesh, spin-polarised, 11 steps) on 16 vCPUs (AMD EPYC), summing to 13 min.", "r²SCAN+U relaxation, 2 runs (61 atoms): 6 s (5×5×5 k-mesh, 2 steps) and 14 s (3×3×3 k-mesh, spin-polarised, 10 steps) on one H100 GPU.", "r²SCAN+U single point with band energies, 3 runs (61 atoms, 48 k-points, spin-polarised): from 4.0 min (bands at 45 k-points) to 6.7 min (bands at 121 k-points) on 16 vCPUs, summing to 17 min.", "Together these used 72 vCPU-hours and 6.1 min of an H100."]}}